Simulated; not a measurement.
{"formula": "Rb2NaHoF6", "space_group": "I4/m", "property": "refractive index and optical absorption", "method": {"name": "r²SCAN by independent particles, moved to HSE06's gap, without excitons, local fields, phonons or spin–orbit coupling", "program": "our DFT code"}, "notes": ["The 4f electrons of Ho are held in the core, so every transition from or to them is missing, and the real crystal can absorb light below these onsets.", "The onsets rest on HSE06's gap, which is too narrow in such halides, and leave out excitons, which lower a real edge and so take back part of that error. In our tests on five, that gap lay from 1.5 eV under the measured edge of absorption to 0.3 above it.", "The remaining notes are on the crystal's structure and ground state.", "Ho is calculated as trivalent, with its 4f electrons held in the core, so their moment and levels are left out. Its PAW file is pslibrary's, regenerated with an added f projector that was set by agreement with VASP.", "The gap in r²SCAN is usually too narrow, but the 4f levels that are left out, above all Pr's and Tb's, can really lie inside a wide gap, and make the real one narrower still."], "values": {"refractive_index_at_long_wavelengths": 1.44, "electronic_permittivity": 2.07, "refractive_index_at_589_nm": 1.44, "birefringence_at_long_wavelengths": 0.001, "birefringence_at_589_nm": 0.001, "abbe_number": 100, "onset_of_direct_absorption_at_1_per_μm_eV": 9.01, "onset_above_band_gap_eV": 0.11, "onset_of_direct_absorption_at_10_per_μm_eV": 9.85, "direct_absorption_at_589_nm_per_μm": 0, "efficiency_of_an_ideal_solar_cell_0.5_μm_thick_by_direct_absorption_percent": 0.0}, "structure": {"cell": {"a": 6.21, "c": 8.842}, "sites": [["Rb", "4d", 0, 0.5, 0.25], ["Na", "2a", 0, 0, 0], ["Ho", "2b", 0, 0, 0.5], ["F", "4e", 0, 0, 0.2569], ["F", "8h", 0.2311, 0.2824, 0]], "relaxed_in": "r²SCAN", "starting_structure": "a calculated one from the Materials Project"}, "ground_state": {"method": "r²SCAN", "program": "our DFT code", "energy_above_hull_meV_per_atom": 0, "magnetic_order_without_4f_moments": "none"}, "notes_on_the_results": {"notes": ["Every transition is moved up by 1.26 eV, which makes the least direct gap 8.90 eV, as in HSE06. That is also its band gap, to within 0.02 eV.", "The transition across r²SCAN's least direct gap, at Γ, is forbidden or nearly so: its Kane energy 2|p|²/m is under 0.01 eV. The first transition at that point whose mean Kane energy is 1 eV or more lies 0.10 eV higher.", "Up to 16 eV, the mean ε₂, smoothed, has peaks of 3.4 at 11.3 eV, 2.8 at 12.3 eV and 3.0 at 15.7 eV."], "on_the_method": {"known_error": "We have no test with 4f electrons held in the core, and in our tests on 54 other crystals with direct gaps over 1.2 eV, it missed the refractive index measured below the gap by 3% on average."}}, "run_times": {"this_property": ["Our DFT code, HSE06 single point with band energies (10 atoms, 3×3×3 k-mesh, bands at 6 k-points): 31 s on 16 vCPUs (AMD EPYC).", "Our DFT code, r²SCAN single point with independent-particle optics, 2 runs (10 atoms, 5×5×5 k-mesh): 10 s (1 k-point for the optics, 33 empty bands) and 1.7 min (48 empty bands) on 4 vCPUs (AMD EPYC).", "Together these used 16 vCPU-minutes."]}}